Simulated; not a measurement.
{"formula": "SrAl4S7", "space_group": "Pmn2_1", "property": "lattice thermal conductivity", "of": {"temperature_K": 300}, "method": {"name": "the phonons' Boltzmann equation with three-phonon, four-phonon and isotope scattering, and wave-like tunnelling between branches, on forces from r²SCAN", "program": "The DFT code, phono3py 4.13 and FourPhonon 1.3, with our own scripts for the force constants", "known_error": "In our test of r²SCAN near 300 K on 44 crystals that are bonded in three dimensions, it lay typically 13% above single crystals' measured values and 50% above polycrystals', and one in ten was off by a factor of 2."}, "notes": ["The crystal is taken as perfectly ordered, and any mixing of its elements on one kind of site, as in a solid solution, would usually lower the conductivity, and greatly if their masses differ widely.", "The conductivity is a mean over directions, for the perfect lattice as it is at 0 K, whether or not that survives to this temperature.", "The force constants were fitted to the forces in 70 randomly displaced supercells, with Born charges found by perturbation theory with r²SCAN.", "The strongest bonds set the cubic forces' share, which says little of a loosely held atom.", "The carriers' medians are weighted by the heat that each mode carries, and that of the free path needn't be the product of the other two. These medians follow whichever modes still carry the heat, so more scattering can raise them.", "Branches are counted from the lowest at each wavevector.", "The phonons' mesh has 243 wavevectors, and a listed mode's share of the heat is that of all its equivalent wavevectors together. The modes nearest Γ also stand for the longer waves that the mesh misses, so their shares, and those of the lowest frequencies, depend on the mesh. The four-phonon rates are sampled at random, so the lifetime and share of a mode that is scattered mostly that way can be far off.", "Tunnelling between branches is in the conductivity, and is left out of the shares of the heat and of the medians.", "An element's sites are numbered in the order in which the structure lists them.", "Wavevectors q are in the reciprocal axes of the conventional cell.", "The remaining notes are on the crystal's structure and ground state.", "The gap in r²SCAN is typically 20 to 30% too narrow, by our tests."], "structure": {"cell": {"a": 14.989, "b": 6.253, "c": 5.93}, "sites": [["Sr", "2a", 0, 0.1087, 0], ["Al", "4b", 0.1196, 0.662, 0.3215], ["Al", "4b", 0.248, 0.1774, 0.3348], ["S", "2a", 0, 0.8427, 0.4415], ["S", "4b", 0.1164, 0.3177, 0.4188], ["S", "4b", 0.1196, 0.7047, 0.9458], ["S", "4b", 0.248, 0.826, 0.4465]], "relaxed_in": "r²SCAN", "starting_structure": "a calculated one from the Alexandria database"}, "values": {"conductivity_W_per_m_K": 1.1, "conductivity_by_axis_W_per_m_K": {"a": 0.69, "b": 1.2, "c": 1.2}, "isotopically_pure_conductivity_W_per_m_K": 1.1, "conductivity_in_100_nm_grains_W_per_m_K": 0.95, "conductivity_by_axis_within_one_100_nm_grain_W_per_m_K": {"a": 0.63, "b": 1.1, "c": 1.2}, "frequency_below_which_heat_is_carried_in_100_nm_grains_cm-1": {"50%": 103, "90%": 423}, "percent_of_heat_by_the_lowest_three_branches_in_100_nm_grains": 35, "lattice_thermal_diffusivity_mm2_per_s": 0.69, "isochoric_heat_capacity_MJ_per_m3_K": 1.52, "heat_carriers": {"median_free_path_nm": 2.7, "median_speed_km_per_s": 1.7, "median_lifetime_ps": 1.9, "percent_of_heat_capacity_that_carries_half_the_heat": 3.6}, "frequency_below_which_heat_is_carried_cm-1": {"50%": 74, "90%": 361}, "percent_of_heat_by_frequency_cm-1": {"0 to 50": 44, "50 to 100": 11, "100 to 150": 8, "150 to 200": 10, "200 to 250": 6, "250 to 300": 5, "300 to 350": 5, "350 to 400": 1, "400 to 450": 4, "450 to 500": 3, "over 500": 3}, "percent_of_heat_by_branch": {"1": 17, "2": 15, "3": 10, "4": 1, "5": 2, "6": 1, "7 to 72": 53}, "modes_that_carry_the_most_heat": [{"branch": 3, "at": "q = (0, 1/9, 0)", "equivalent_wavevectors": 2, "frequency_cm-1": 28, "speed_km_per_s": 4.3, "lifetime_ps": 14, "percent_of_heat": 3.3}, {"branch": 1, "at": "q = (1/3, 0, 0)", "equivalent_wavevectors": 2, "frequency_cm-1": 13, "speed_km_per_s": 1.9, "lifetime_ps": 40, "percent_of_heat": 2.6}, {"branch": 2, "at": "q = (0, 1/9, 0)", "equivalent_wavevectors": 2, "frequency_cm-1": 15, "speed_km_per_s": 2.5, "lifetime_ps": 33, "percent_of_heat": 2.6}, {"branch": 2, "at": "q = (1/3, 1/9, 1/9)", "equivalent_wavevectors": 8, "frequency_cm-1": 28, "speed_km_per_s": 2.3, "lifetime_ps": 10, "percent_of_heat": 2.5}, {"branch": 2, "at": "q = (1/3, 1/9, 0)", "equivalent_wavevectors": 4, "frequency_cm-1": 24, "speed_km_per_s": 2.4, "lifetime_ps": 16, "percent_of_heat": 2.4}, {"branch": 2, "at": "q = (0, 0, 1/9)", "equivalent_wavevectors": 2, "frequency_cm-1": 15, "speed_km_per_s": 2.3, "lifetime_ps": 33, "percent_of_heat": 2.3}, {"branch": 1, "at": "q = (0, 1/9, 1/9)", "equivalent_wavevectors": 4, "frequency_cm-1": 16, "speed_km_per_s": 2.3, "lifetime_ps": 18, "percent_of_heat": 2.2}, {"branch": 3, "at": "q = (0, 1/9, 1/9)", "equivalent_wavevectors": 4, "frequency_cm-1": 34, "speed_km_per_s": 3.5, "lifetime_ps": 7.5, "percent_of_heat": 2.2}], "heat_capacity_weighted_anharmonic_linewidth_percent_of_frequency": 3.1, "cubic_forces_at_classical_thermal_displacements_percent_of_harmonic": 17, "four_phonon_percent_of_heat_carrying_phonons_scattering": 15, "tunnelling_percent_of_conductivity": 25}, "ground_state": {"method": "r²SCAN", "program": "dft", "energy_above_hull_meV_per_atom": 42, "magnetic_order": "none"}, "notes_on_the_results": {"notes": ["The conductivity would be 17% higher without four-phonon scattering, and unchanged in the relaxation-time approximation.", "Our own correction for the longest sound waves, which phono3py's mesh samples poorly, gives 9% of the conductivity.", "The grains' walls are taken to scatter every phonon. The conductivity in grains includes 0.27 W/(m K) of tunnelling, which was calculated again with the walls' scattering added to the modes' widths. The values by axis within one grain include tunnelling.", "Tunnelling isn't calculated again for the mean values without four-phonon scattering and with one isotope of each element, but is held at 0.27 W/(m K).", "By the fitted force constants, the lowest optical mode at Γ is 41 cm⁻¹, with 45% of its kinetic energy on S (21% on S3 and 16% on S4), 34% on Sr and 21% on Al (12% on Al2); and the lowest mode of the waves that double the cell, at q = (1/2, 0, 0), is 19 cm⁻¹, with 50% of its kinetic energy on S (16% on S3 and 15% on S2), 29% on Sr and 22% on Al (12% on Al2). Under 40 cm⁻¹ the fit can be off by tens of cm⁻¹, and can hide a weak instability. A mode can be low because its atoms are heavy, so these shares needn't show which atom is held most loosely.", "A separate calculation of its harmonic spectrum, by frozen waves, found no imaginary mode at its own wavevectors."]}, "run_times": {"this_property": ["Drawing of randomly displaced supercells: 2 s on 4 vCPUs (AMD EPYC).", "r²SCAN single point, 74 runs: from 7 s (72 atoms, 4 k-points) to 43 s (120 atoms, 8 k-points) on 16 vCPUs (AMD EPYC), summing to 19 min.", "r²SCAN DFPT permittivity and Born charges with their ground state (24 atoms, 18 k-points, further k-points of its own for the field's response): 28 s on 16 vCPUs (AMD EPYC).", "phono3py and FourPhonon, phonon Boltzmann transport with three-phonon scattering and randomly sampled four-phonon processes, after a fit of force constants to given forces (24 atoms, 243 three-phonon q-points): 7.2 min on 16 vCPUs (AMD EPYC).", "Together these used 7.2 vCPU-hours."]}}